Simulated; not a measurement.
{"formula": "Ag3F8", "space_group": "P2_1/c", "property": "lattice thermal conductivity", "of": {"temperature_K": 300}, "method": {"name": "the phonons' Boltzmann equation with three-phonon, four-phonon and isotope scattering but none by spins, and wave-like tunnelling between branches, on forces from r²SCAN", "program": "The DFT code, phono3py 4.13 and FourPhonon 1.3, with our own scripts for the force constants", "known_error": "In our test of r²SCAN near 300 K on 7 crystals with such strongly damped phonons, it was typically a factor of 1.4 from the measured value, and mostly too low. None of those was a metal or a magnet, or held hydrogen."}, "notes": ["The conductivity is a mean over directions, for the perfect lattice as it is at 0 K, whether or not that survives to this temperature.", "The force constants were fitted to the forces in 36 randomly displaced supercells, with Born charges found by perturbation theory with PBEsol+U, on the crystal as relaxed in that, with a U of 5 eV on Ag.", "The strongest bonds set the cubic forces' share, which says little of a loosely held atom.", "The carriers' medians are weighted by the heat that each mode carries, and that of the free path needn't be the product of the other two. These medians follow whichever modes still carry the heat, so more scattering can raise them.", "The carriers' speed along a direction is only its part that way, and the figures that name no direction are of the mean.", "Branches are counted from the lowest at each wavevector.", "The phonons' mesh has 315 wavevectors, and a listed mode's share of the heat is that of all its equivalent wavevectors together. The modes nearest Γ also stand for the longer waves that the mesh misses, so their shares, and those of the lowest frequencies, depend on the mesh. The four-phonon rates are sampled at random, so the lifetime and share of a mode that is scattered mostly that way can be far off.", "Tunnelling between branches is in the conductivity, and is left out of the shares of the heat and of the medians.", "The grains' walls are taken to scatter every phonon. The values by axis within one grain have the bulk crystal's tunnelling.", "An element's sites are numbered in the order in which the structure lists them.", "The heat capacity and the diffusivity too are the vibrations' alone.", "Wavevectors q are in the reciprocal axes of the conventional cell.", "The remaining notes are on the crystal's structure and ground state.", "r²SCAN can choose the wrong magnetic order, or give one to a crystal that really has none."], "caution": "Some of these results are doubtful; see the notes after them.", "structure": {"cell": {"a": 4.952, "b": 11.155, "c": 6.961, "beta": 128.99}, "sites": [["Ag", "2a", 0, 0, 0], ["Ag", "4e", 0.2506, 0.1855, 0.5218], ["F", "4e", 0.0522, 0.7183, 0.7695], ["F", "4e", 0.0894, 0.0347, 0.3373], ["F", "4e", 0.4173, 0.1679, 0.208], ["F", "4e", 0.4621, 0.5928, 0.6711]], "relaxed_in": "r²SCAN", "starting_structure": "a measured one from the Crystallography Open Database"}, "values": {"conductivity_W_per_m_K": 1.3, "conductivity_by_axis_W_per_m_K": {"a": 0.9, "b": 1.1, "c": 1.5}, "principal_conductivities_W_per_m_K": [0.89, 1.1, 2.0], "isotopically_pure_conductivity_W_per_m_K": 1.3, "conductivity_in_100_nm_grains_W_per_m_K": 1.2, "conductivity_by_axis_within_one_100_nm_grain_W_per_m_K": {"a": 0.82, "b": 1.0, "c": 1.3}, "frequency_below_which_heat_is_carried_in_100_nm_grains_cm-1": {"50%": 45, "90%": 177}, "percent_of_heat_by_the_lowest_three_branches_in_100_nm_grains": 53, "lattice_thermal_diffusivity_mm2_per_s": 0.51, "isochoric_heat_capacity_MJ_per_m3_K": 2.61, "heat_carriers": {"median_free_path_nm": 5.9, "median_speed_km_per_s": 1.6, "median_lifetime_ps": 3.6, "percent_of_heat_capacity_that_carries_half_the_heat": 2.1}, "heat_carriers_along_the_best_direction": {"median_speed_km_per_s": 1.3, "median_lifetime_ps": 3.4, "percent_of_heat_capacity_that_carries_half_the_heat": 1.7}, "heat_carriers_along_the_worst_direction": {"median_speed_km_per_s": 0.95, "median_lifetime_ps": 4.5, "percent_of_heat_capacity_that_carries_half_the_heat": 0.8}, "frequency_below_which_heat_is_carried_cm-1": {"50%": 42, "90%": 164}, "percent_of_heat_by_frequency_cm-1": {"0 to 50": 60, "50 to 100": 24, "100 to 150": 5, "150 to 200": 4, "200 to 250": 2, "250 to 300": 1, "over 300": 4}, "percent_of_heat_by_branch": {"1": 21, "2": 21, "3": 15, "4": 8, "5": 5, "6": 3, "7 to 66": 28}, "modes_that_carry_the_most_heat": [{"branch": 2, "at": "q = (0, 1/5, 0)", "equivalent_wavevectors": 2, "frequency_cm-1": 12, "speed_km_per_s": 1.9, "lifetime_ps": 43, "percent_of_heat": 1.8}, {"branch": 1, "at": "q = (1/9, 0, −1/7)", "equivalent_wavevectors": 2, "frequency_cm-1": 11, "speed_km_per_s": 2.0, "lifetime_ps": 26, "percent_of_heat": 1.8}, {"branch": 3, "at": "q = (0, 0, 1/7)", "equivalent_wavevectors": 2, "frequency_cm-1": 31, "speed_km_per_s": 2.9, "lifetime_ps": 11, "percent_of_heat": 1.8}, {"branch": 2, "at": "q = (1/9, 1/5, 0)", "equivalent_wavevectors": 4, "frequency_cm-1": 22, "speed_km_per_s": 2.0, "lifetime_ps": 16, "percent_of_heat": 1.8}, {"branch": 1, "at": "q = (1/9, 1/5, −1/7)", "equivalent_wavevectors": 4, "frequency_cm-1": 13, "speed_km_per_s": 2.0, "lifetime_ps": 14, "percent_of_heat": 1.6}, {"branch": 3, "at": "q = (1/9, 1/5, −1/7)", "equivalent_wavevectors": 4, "frequency_cm-1": 28, "speed_km_per_s": 2.6, "lifetime_ps": 8.1, "percent_of_heat": 1.5}, {"branch": 3, "at": "q = (1/9, 0, 0)", "equivalent_wavevectors": 2, "frequency_cm-1": 28, "speed_km_per_s": 3.1, "lifetime_ps": 8.4, "percent_of_heat": 1.5}, {"branch": 2, "at": "q = (0, 1/5, 1/7)", "equivalent_wavevectors": 4, "frequency_cm-1": 21, "speed_km_per_s": 2.1, "lifetime_ps": 12, "percent_of_heat": 1.4}], "heat_capacity_weighted_anharmonic_linewidth_percent_of_frequency": 4.2, "cubic_forces_at_classical_thermal_displacements_percent_of_harmonic": 19, "four_phonon_percent_of_heat_carrying_phonons_scattering": 17, "tunnelling_percent_of_conductivity": 24}, "ground_state": {"method": "r²SCAN", "program": "dft", "energy_above_hull_meV_per_atom": 0, "magnetic_order": "antiferromagnetic", "kind_of_order_is_decided_in_this_method": false}, "notes_on_the_results": {"notes": ["The direction of the lowest principal value lies 6° from a.", "The forces are those of the antiferromagnetic state that was calculated, at 0 K. Its spins then have less symmetry than the crystal, so the fit averages the force constants over their domains, and misses the harmonic forces by 0.8%. Heat that the spins carry is left out, and so is their scattering of phonons. That scattering would lower the lattice's part, above all where the spins are disordered. In our test at 300 K, MnF₂, MnO and MnTe, and NiO and Fe₂O₃ with a U, came out at 0.7 to 1.4 times their measured conductivities, but Cr₂O₃ at 3.4 times.", "The conductivity would be 18% higher without four-phonon scattering, and 1% lower in the relaxation-time approximation.", "Our own correction for the longest sound waves, which phono3py's mesh samples poorly, gives 8% of the conductivity.", "Tunnelling isn't calculated again for the mean values without four-phonon scattering, with one isotope of each element and in grains, but is held at 0.33 W/(m K).", "By the fitted force constants, the lowest optical mode at Γ is 30 cm⁻¹, with 67% of its kinetic energy on Ag (41% on Ag2 and 27% on Ag1) and 33% on F; and the lowest mode of the waves that double the cell, at q = (0, 1/2, 0), is 20 cm⁻¹, with 65% of its kinetic energy on Ag (46% on Ag2 and 19% on Ag1) and 35% on F. Under 40 cm⁻¹ the fit can be off by tens of cm⁻¹, and can hide a weak instability.", "At 300 K its phonons are strongly damped. Heat then also shifts their frequencies, which is left out, and can change the value by a third or more.", "A separate calculation of its harmonic spectrum, by frozen waves, found no imaginary mode at its own wavevectors.", "The remaining notes are on the crystal's structure and ground state.", "The magnetic order is undecided, since the lowest states are too close to rank with confidence.", "The gap depends on the order: in r²SCAN and on the same k-points, another state, with a net moment of 1.0 μB per formula unit, has a gap that is 0.11 eV narrower.", "Without a U, the gap in r²SCAN of a compound with moments on an open d shell can be several times too narrow."]}, "run_times": {"this_property": ["Drawing of randomly displaced supercells: 3 s on 4 vCPUs (AMD EPYC).", "r²SCAN single point, 40 runs (spin-polarised): from 52 s (132 atoms, 4 k-points) to 8.1 min (220 atoms, 2×2×2 k-mesh) on 16 vCPUs (AMD EPYC), summing to 1.7 h.", "PBEsol+U single point, 2 runs (44 atoms, 20 k-points, spin-polarised): 19 to 29 s each on 16 vCPUs (AMD EPYC).", "PBEsol+U search for the lowest filling of the orbitals (44 atoms, 6 k-points, spin-polarised, light settings): 76 s on 4 vCPUs (AMD EPYC).", "PBEsol+U relaxation, 2 runs (44 atoms, spin-polarised): 69 s (20 k-points, 10 steps) and 80 s (72 k-points, 2 steps) on 16 vCPUs (AMD EPYC).", "PBEsol+U single point with band energies, 3 runs (44 atoms, 72 k-points, spin-polarised): from 1.9 min (bands at 27 k-points) to 2.5 min (bands at 68 k-points) on 16 vCPUs (AMD EPYC), summing to 6.6 min.", "PBEsol+U DFPT permittivity and Born charges with their ground state (44 atoms, 40 k-points, 160-point k-mesh for the field's response in a reduced basis, spin-polarised): 18 min on 32 vCPUs (AMD EPYC).", "phono3py and FourPhonon, phonon Boltzmann transport with three-phonon scattering and randomly sampled four-phonon processes, after a fit of force constants to given forces (22 atoms, 315 three-phonon q-points): 8.1 min on 16 vCPUs (AMD EPYC).", "Together these used 42 vCPU-hours."]}}